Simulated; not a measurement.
{"formula": "K2CeInBr8", "space_group": "P2/m", "property": "band gap", "method": {"name": "HSE06, without phonons or spin–orbit coupling", "program": "dft", "known_error": "We have no test on such magnets, and in our tests on 44 magnetic insulators of 3d metals HSE06 missed the measured gap by 0.7 eV on average."}, "notes": ["HSE06 with spin–orbit coupling isn't set up here for magnets.", "Spin–orbit coupling, which is left out, splits a partly filled f shell, and may change this gap markedly.", "The remaining notes are on the crystal's structure and ground state.", "r²SCAN+U can choose the wrong magnetic order, or give one to a crystal that really has none."], "caution": "The crystal's structure or ground state is in some doubt; see the notes after the results.", "values": {"band_gap_eV": 3.43, "gap_type": "direct", "valence_top_at": "Γ", "conduction_bottom_at": "Γ", "least_direct_gap_eV": 3.43, "band_gap_with_spin_orbit_eV": null, "sizes_of_the_largest_moments_within_atomic_spheres_μB": {"Ce": 0.99}}, "structure": {"cell": {"a": 7.104, "b": 8.72, "c": 7.214, "beta": 93.12}, "sites": [["K", "2i", 0, 0.2596, 0], ["Ce", "1g", 0.5, 0, 0.5], ["In", "1h", 0.5, 0.5, 0.5], ["Br", "2m", 0.2748, 0, 0.1608], ["Br", "2n", 0.3042, 0.5, 0.1866], ["Br", "4o", 0.2743, 0.2662, 0.6301]], "relaxed_in": "r²SCAN+U (U = 1 eV on Ce)", "starting_structure": "a calculated one from the Alexandria database"}, "ground_state": {"method": "r²SCAN+U", "program": "dft", "energy_above_hull_meV_per_atom": 72, "band_gap_eV": 1.83, "magnetic_order": "ferromagnetic", "kind_of_order_is_decided_in_this_method": false}, "notes_on_the_results": {"notes": ["Both edges belong to the majority spin.", "The remaining notes are on the crystal's structure and ground state.", "The magnetic order is undecided, since the lowest states are too close to rank with confidence.", "The magnetic order is in doubt, since the runs that ranked the orders may have filled the orbitals differently."]}, "run_times": {"this_property": ["HSE06 single point with band energies (12 atoms, 20 k-points, bands at 8 k-points, spin-polarised): 5.1 min on 16 vCPUs (Intel Xeon)."]}}